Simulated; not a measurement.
{"formula": "Na3EuF6", "space_group": "R-3", "property": "band gap", "method": {"name": "HSE06, without phonons or spin–orbit coupling", "program": "dft", "known_error": "We have no test on trivalent europium, whose empty 4f level may set the gap, and in our tests on three chalcogenides of divalent europium, whose gaps start from 4f levels, HSE06 was 1 to 1.5 eV narrower than the measured gap."}, "notes": ["HSE06 with spin–orbit coupling isn't set up here for magnets.", "Spin–orbit coupling, which is left out, splits a partly filled f shell, and may change this gap markedly.", "Coordinates of k are in the reciprocal axes of the conventional cell.", "The remaining notes are on the crystal's structure and ground state.", "r²SCAN puts Eu's filled 4f levels too high, which narrows the gap of a compound of divalent Eu or closes it, and its volume can be 5% too small. It also binds trivalent Eu too weakly, by about 0.6 eV for each Eu atom beyond its usual error, in our test against measurement.", "r²SCAN can choose the wrong magnetic order, or give one to a crystal that really has none."], "caution": "The crystal's structure or ground state is in some doubt; see the notes after the results.", "values": {"band_gap_eV": 5.23, "gap_type": "direct", "valence_top_at": "zone-boundary point k = (0.5, 0, 0.5)", "conduction_bottom_at": "zone-boundary point k = (0.5, 0, 0.5)", "least_direct_gap_eV": 5.23, "band_gap_with_spin_orbit_eV": null}, "structure": {"cell": {"a": 5.71, "c": 16.254}, "sites": [["Na", "3a", 0, 0, 0], ["Na", "6c", 0, 0, 0.3017], ["Eu", "3b", 0, 0, 0.5], ["F", "18f", 0.0192, 0.3036, 0.5909]], "relaxed_in": "r²SCAN", "starting_structure": "a calculated one, made by putting other elements into a structure from the Materials Project or the Crystallography Open Database and relaxing it with the learned potential PET-OMat"}, "ground_state": {"method": "r²SCAN", "program": "dft", "energy_above_hull_meV_per_atom": 74, "band_gap_eV": 0.96, "magnetic_order": "ferromagnetic", "kind_of_order_is_decided_in_this_method": false}, "notes_on_the_results": {"notes": ["Both edges belong to the majority spin.", "The valence bands are as high at Γ, to within 0.01 eV.", "The remaining notes are on the crystal's structure and ground state.", "Its Eu has a moment of about 6 μB, which marks it as trivalent, or nearly so. The real trivalent ion has no moment in its ground state, since its orbital moment, which is left out here, cancels its spin. r²SCAN also puts its one empty majority-spin 4f level at or just above the Fermi level, which closes any real gap or makes it far too narrow.", "The magnetic order is undecided, since the lowest states are too close to rank with confidence.", "A distortion to a lower symmetry strains the crystal by up to 0.7% and shifts atoms by up to 0.02 Å, which is averaged out in the structure that is given."]}, "run_times": {"this_property": ["HSE06 single point with band energies (10 atoms, 60 k-points, bands at 8 k-points, spin-polarised): 27 s on 16 vCPUs (AMD EPYC)."]}}